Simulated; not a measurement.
{"material": "amorphous Ta₂O₅", "defect": "Cr in place of Ta", "method": "These results are calculated by density functional theory, in the hybrid HSE06 unless a key names another functional. The film is modelled by 6 periodic cells, with no surface, which were chosen from 8 for a low energy and a wide gap. First the learned potential PET-MAD-S 1.6 quenched them from the melt at about 70 K/ps, with springs to keep hot anions from pairing. r²SCAN then aged each by keeping whichever of over 100 local disturbances lowered it, and r²SCAN+rVV10 relaxed it to zero stress. Plain r²SCAN then relaxed its atoms once more. Each site is a random Ta atom of a cell. The film only relaxes about the defect, and isn't melted or annealed with it, so an impurity that was there during growth may be bonded otherwise. Our plane-wave PAW DFT code relaxed each charge at fixed volume and spin, first in r²SCAN (500 eV) from distorted starts and from the neighbouring charges' structures, and then in HSE06 (450 eV) from the best of those, at Γ. Spin–orbit coupling and zero-point motion are left out. Charged cells have Kumagai and Oba's correction, and vertical levels that of Gake et al., both in our own code, with the film's dielectric constants from perturbation theory in r²SCAN, at Γ in one to three of its cells.", "known_error": "In our tests, mostly on vacancies, H and main-group guests in oxides and nitrides, a site's thermodynamic level in HSE06 moved by 0.05 eV in VASP at the same structures (root mean square), by 0.2 in a cell four times as large, and by 0.2 with 60% more starts, which moved a mean of six sites by 0.1. Most hardly moved, and a few by 1 eV or more. Those starts moved HSE06's vertical levels by 0.4 eV, and formation energies in both HSE06 and r²SCAN by 0.2, apart from two sites in Si₃N₄. Where we compared them, HSE06's gaps of such cells lay from about 1.5 eV under measured ones (SiO₂ and AlN) to about 1 over (Nb₂O₅), so whether a level near an edge is in a real film's gap isn't settled.", "check_against_measurements": "In HSE06, eleven vertical levels in amorphous oxides were 0.9 eV from measured absorption, photoemission and detrapping energies (root mean square), which misses our bar of 0.6, though an absorption also has the attraction that these leave out. The error in a change was 1.2 eV, against 2.1 for predicting none. HSE06's thermodynamic levels in two silicate glasses failed against redox potentials in melts: under 80% of pairs were in order, and changes were worse than predicting none. A melt compensates each charge and these cells don't, and the errors follow the defect's charge, by about 1 eV for each unit.", "definitions": "A level is the Fermi level at which two relaxed charges are equal in energy, whatever barrier lies between them. A vertical level keeps the atoms of its first charge, and has no attraction between electron and hole. Each method's edges are its own highest filled and lowest empty levels of the same cell with nothing added. They can be tail states, and they and the film's own traps can lie on the miscoordinated atoms that a fast quench leaves. U is the level at which a charge gains an electron less that at which it loses one. It is given only at sites where every carrier is on or beside the defect, and the spin on the Cr changes in both steps with no bond between anions made or broken, so its mean needn't be the difference of the mean levels. A carrier counts as spread if under about half of it lies in a sphere of 15 atoms' volume. So small a cell can't hold a shallow, hydrogen-like state. A state with no unpaired electron is spin-restricted. Each method has its own state of each charge, which is the lowest that it found, except that one with a spread carrier has to be 0.7 eV lower to count, and one with a carrier trapped elsewhere 0.5 eV. Charges that weren't tried can be lower, as the film itself can trap further carriers. A bond is any contact within 0.45 Å of the covalent radii's sum that no third atom bridges at over 80°. Formation energies have the Fermi level at the method's own valence edge, and exchange atoms with bcc Cr and bcc Ta. They leave out what the glass itself gained, where undoing the defect shows a gain. If the Cr held all the change, its formal valence would be the charge plus 5. An atom's spin or share is that in its Voronoi cell.", "charges_tried": ["+1", "0", "−1", "−2", "−3"], "site": "1 of 6", "place_angstrom": [9.63, 10.88, 5.09], "bonds_of_the_Ta_that_was_there_in_r2scan": "O at 1.84, O at 1.85, O at 1.97, O at 1.99, O at 2.01 Å", "the_host_cells_atoms_by_number_of_bonds_in_r2scan": {"O": {"2": 53, "3": 22}, "Ta": {"5": 9, "6": 20, "7": 1}}, "structure_before_relaxing_made_from_the_r2scan_host": {"lattice_angstrom": [[11.413, -0.349, -0.217], [-0.349, 11.32, 0.13], [-0.217, 0.13, 11.125]], "positions_angstrom": {"O1": [8.39, 8.03, 9.64], "O2": [5.21, 3.06, 1.51], "O3": [7.69, 10.3, 8.72], "O4": [4.25, 1.83, 8.13], "O5": [6.27, 1.08, 4.28], "O6": [5.85, 6.81, 9.1], "O7": [4.13, 5.44, 6.31], "O8": [10.69, 1.02, 4.06], "O9": [8.63, 0.53, 6.04], "O10": [5.92, 9.08, 10.5], "O11": [3.2, 9.25, 10.87], "O12": [-0.06, 3.34, 7.17], "O13": [9.57, 10.36, 0.02], "O14": [6.86, 10.73, 1.04], "O15": [0.57, 10.47, 2.25], "O16": [1.5, 1.7, 1.94], "O17": [8.65, 8.27, 1.44], "O18": [6.28, 3.87, 9.94], "O19": [6.14, 5.51, 0.68], "O20": [3.11, 7.39, 8.04], "O21": [9.28, 5.94, 2.8], "O22": [1.87, -0.03, 10.65], "O23": [9.98, 3.54, 9.46], "O24": [7.25, 4.32, 3.04], "O25": [9.88, 3.52, 2.8], "O26": [8.43, 2.85, 4.96], "O27": [3.79, 1.83, 3.54], "O28": [4.26, 0.06, 5.82], "O29": [0.79, 9.4, 8.11], "O30": [2.76, 4.32, 2.14], "O31": [4.85, 0.27, 10.2], "O32": [7.99, 2.65, 7.74], "O33": [5.07, 8.6, 1.82], "O34": [8.62, 4.3, 0.26], "O35": [10.56, 4.83, 5.13], "O36": [10.38, 7.06, 7.51], "O37": [-0.1, 9.56, 10.89], "O38": [4.64, -0.11, 1.82], "O39": [7.36, 7.9, 7.12], "O40": [9.51, 7.58, 5.26], "O41": [2.03, 5.76, 4.74], "O42": [10.84, 8.05, 3.03], "O43": [1.51, 5.67, 7.2], "O44": [3.31, 2.27, -0.01], "O45": [3.38, 6.04, 10.67], "O46": [-0.06, 10.22, 5.11], "O47": [5.37, 9.81, 4.08], "O48": [7.79, 2.05, 1.37], "O49": [1.08, 4.5, 9.56], "O50": [0.58, 5.94, 2.25], "O51": [5.66, 3.14, 6.14], "O52": [4.26, 6.37, 3.05], "O53": [8.23, 5.36, 8.29], "O54": [10.3, 0.76, 1.53], "O55": [6.51, 0.71, 7.27], "O56": [1.75, 1.97, 8.68], "O57": [1.31, 8.18, 5.63], "O58": [0.87, 3.44, 4.14], "O59": [4.16, 7.89, 5.22], "O60": [0.0, 1.75, 10.65], "O61": [-0.08, 3.71, 1.16], "O62": [7.08, 7.5, 3.71], "O63": [2.76, 10.75, 8.67], "O64": [1.24, 7.51, 9.92], "O65": [10.34, 6.47, 0.13], "O66": [8.16, 1.45, 9.95], "O67": [2.15, 7.98, 2.87], "O68": [8.76, 9.84, 3.85], "O69": [7.89, 5.47, 5.55], "O70": [9.85, 9.88, 6.76], "O71": [5.2, 9.53, 7.87], "O72": [10.32, 0.97, 8.2], "O73": [2.59, 10.44, 4.03], "O74": [3.85, 4.58, 8.75], "O75": [2.52, 3.27, 6.22], "Ta76": [1.1, 9.34, 3.69], "Ta77": [3.37, 2.61, 1.91], "Ta78": [4.61, 0.02, 3.74], "Ta79": [1.64, 9.44, 9.86], "Ta80": [-0.04, 2.52, 2.77], "Ta81": [3.16, 1.22, 9.7], "Ta82": [8.88, 4.51, 4.22], "Ta83": [5.29, 7.96, 3.55], "Ta84": [5.01, 10.03, 0.52], "Ta85": [5.13, 5.49, 10.12], "Ta86": [-0.27, 8.85, 6.7], "Ta87": [9.72, 8.22, -0.1], "Ta88": [4.08, 3.7, 7.03], "Ta89": [6.92, 3.82, 1.33], "Ta90": [2.92, 6.97, 6.23], "Ta91": [0.11, 2.85, 9.08], "Ta92": [0.8, 4.33, 5.88], "Ta93": [10.36, 4.92, 1.32], "Ta94": [4.39, 11.24, 7.65], "Ta95": [8.16, 3.8, 9.28], "Ta96": [2.38, 6.06, 2.94], "Ta97": [8.63, 6.63, 6.84], "Ta98": [8.56, 0.57, 0.56], "Ta99": [8.53, 0.69, 8.09], "Ta100": [6.61, 8.67, 8.83], "Ta101": [0.32, 0.05, 0.55], "Ta102": [9.0, 7.9, 3.32], "Ta103": [2.12, 6.02, 9.21], "Ta104": [7.01, 1.89, 5.72], "Cr105": [9.63, 10.88, 5.09]}}, "gap_in_hse06_ev": 4.85, "gap_in_r2scan_ev": 3.75, "levels": [{"charges": "+1/0", "above_valence_edge_in_hse06_ev": 1.18, "below_conduction_edge_in_hse06_ev": 3.68, "above_valence_edge_in_r2scan_ev": 0.98}, {"charges": "0/−1", "above_valence_edge_in_hse06_ev": 1.86, "below_conduction_edge_in_hse06_ev": 3.0, "above_valence_edge_in_r2scan_ev": 1.45}, {"charges": "−1/−2", "above_valence_edge_in_hse06_ev": 2.57, "below_conduction_edge_in_hse06_ev": 2.28, "above_valence_edge_in_r2scan_ev": 2.21}, {"charges": "−2/−3", "above_valence_edge_in_hse06_ev": 4.21, "below_conduction_edge_in_hse06_ev": 0.65, "above_valence_edge_in_r2scan_ev": 3.65}], "vertical_levels": [{"from_charge": "+1", "to_charge": "0", "above_valence_edge_in_hse06_ev": 2.63, "below_conduction_edge_in_hse06_ev": 2.22}, {"from_charge": "0", "to_charge": "+1", "above_valence_edge_in_hse06_ev": -0.14, "below_conduction_edge_in_hse06_ev": 4.99, "notes_on_hse06": ["Here it lies within the valence band."]}, {"from_charge": "0", "to_charge": "−1", "above_valence_edge_in_hse06_ev": 3.82, "below_conduction_edge_in_hse06_ev": 1.03}, {"from_charge": "−1", "to_charge": "0", "above_valence_edge_in_hse06_ev": 0.43, "below_conduction_edge_in_hse06_ev": 4.42}, {"from_charge": "−1", "to_charge": "−2", "above_valence_edge_in_hse06_ev": 4.12, "below_conduction_edge_in_hse06_ev": 0.73}, {"from_charge": "−2", "to_charge": "−1", "above_valence_edge_in_hse06_ev": 1.2, "below_conduction_edge_in_hse06_ev": 3.66}, {"from_charge": "−2", "to_charge": "−3", "above_valence_edge_in_hse06_ev": 5.26, "below_conduction_edge_in_hse06_ev": -0.41, "notes_on_hse06": ["Here it lies within the conduction band."]}, {"from_charge": "−3", "to_charge": "−2", "above_valence_edge_in_hse06_ev": 2.84, "below_conduction_edge_in_hse06_ev": 2.02}], "u_by_charge_in_hse06_ev": {"0": 0.68, "−1": 0.71, "−2": 1.63}, "states_in_hse06": [{"charge": "+1", "unpaired_electrons": 0, "lowest_of_the_charges_tried_at_fermi_levels": "below 1.18 eV", "formation_energy_in_r2scan_ev": 3.62, "correction_included_in_hse06_ev": -0.06, "bonds_of_the_added_Cr": "O at 1.55, O at 1.61, O at 1.74, O at 1.88, O at 2.00 Å", "unpaired_electrons_tried_in_either_method": [0, 2], "starts": {"HSE06": 1, "r²SCAN": 13}, "largest_force_ev_per_angstrom": 0.018, "relaxed_positions_of_atoms_that_moved_over_0.15_angstrom": {"O8": [10.6, 0.74, 4.58], "O9": [8.56, 0.38, 6.06], "O13": [9.62, 10.45, 0.17], "O16": [1.55, 1.71, 1.79], "O17": [8.6, 8.37, 1.54], "O54": [10.32, 0.89, 1.69], "O58": [0.74, 3.23, 4.14], "O61": [-0.01, 3.87, 1.02], "O65": [10.35, 6.62, 0.21], "O68": [8.86, 9.97, 4.07], "Ta80": [0.03, 2.69, 2.48], "Ta87": [9.67, 8.36, 0.02], "Cr105": [9.56, 10.79, 5.26]}}, {"charge": "0", "unpaired_electrons": 1, "carriers": "on or beside the defect", "lowest_of_the_charges_tried_at_fermi_levels": "above 1.18 eV and below 1.86 eV", "formation_energy_in_r2scan_ev": 4.6, "bonds_of_the_added_Cr": "O at 1.54, O at 1.77, O at 1.78, O at 1.92, O at 2.02 Å", "atoms_with_most_spin": [{"atom": "Cr105", "spin": 1.14}, {"atom": "O8", "spin": -0.23, "from_the_added_atom_angstrom": 1.5, "bonds": "Cr at 1.54 Å"}], "unpaired_electrons_tried_in_either_method": [1], "starts": {"HSE06": 1, "r²SCAN": 9}, "largest_force_ev_per_angstrom": 0.01, "relaxed_positions_of_atoms_that_moved_over_0.15_angstrom": {"O8": [10.66, 0.82, 4.67], "O13": [9.61, 10.45, 0.17], "O16": [1.52, 1.7, 1.79], "O54": [10.31, 0.89, 1.69], "O58": [0.76, 3.27, 4.13], "O61": [-0.05, 3.89, 1.04], "O65": [10.36, 6.63, 0.21], "O68": [8.81, 9.89, 4.01], "Ta80": [0.0, 2.72, 2.48], "Ta87": [9.67, 8.37, 0.01], "Ta93": [10.29, 5.1, 1.34], "Ta102": [8.97, 8.07, 3.43], "Cr105": [9.69, 10.8, 5.25]}}, {"charge": "−1", "unpaired_electrons": 2, "carriers": "on or beside the defect", "lowest_of_the_charges_tried_at_fermi_levels": "above 1.86 eV and below 2.57 eV", "formation_energy_in_r2scan_ev": 6.05, "correction_included_in_hse06_ev": 0.17, "bonds_of_the_added_Cr": "O at 1.75, O at 1.76, O at 1.80, O at 1.95, O at 2.05 Å", "atoms_with_most_spin": [{"atom": "Cr105", "spin": 1.93}], "unpaired_electrons_tried_in_either_method": [0, 2], "starts": {"HSE06": 1, "r²SCAN": 12}, "largest_force_ev_per_angstrom": 0.039, "relaxed_positions_of_atoms_that_moved_over_0.15_angstrom": {"O70": [9.87, 10.02, 6.67], "Ta99": [8.6, 0.65, 7.96]}}, {"charge": "−2", "unpaired_electrons": 3, "carriers": "on or beside the defect", "lowest_of_the_charges_tried_at_fermi_levels": "above 2.57 eV and below 4.21 eV", "formation_energy_in_r2scan_ev": 8.25, "correction_included_in_hse06_ev": 0.45, "bonds_of_the_added_Cr": "O at 1.88, O at 1.89, O at 1.94, O at 1.96, O at 2.01 Å", "atoms_with_most_spin": [{"atom": "Cr105", "spin": 2.76}], "unpaired_electrons_tried_in_either_method": [1, 3], "starts": {"HSE06": 1, "r²SCAN": 12}, "largest_force_ev_per_angstrom": 0.035, "relaxed_positions_of_atoms_that_moved_over_0.15_angstrom": {"Ta102": [8.98, 8.1, 3.43], "Cr105": [9.74, 10.93, 5.21]}}, {"charge": "−3", "unpaired_electrons": 4, "carriers": "on or beside the defect", "lowest_of_the_charges_tried_at_fermi_levels": "above 4.21 eV", "formation_energy_in_r2scan_ev": 11.9, "correction_included_in_hse06_ev": 0.87, "bonds_of_the_added_Cr": "O at 1.93, O at 2.01, O at 2.03, O at 2.04, O at 2.27 Å", "atoms_with_most_spin": [{"atom": "Cr105", "spin": 3.64}], "other_minima": [{"uncorrected_energy_over_this_in_hse06_ev": 0.86, "unpaired_electrons": 2, "carriers": "some trapped elsewhere in the film"}], "unpaired_electrons_tried_in_either_method": [0, 2, 4], "starts": {"HSE06": 2, "r²SCAN": 13}, "largest_force_ev_per_angstrom": 0.031, "relaxed_positions_of_atoms_that_moved_over_0.15_angstrom": {"O70": [9.78, 9.82, 6.93], "Ta102": [8.95, 8.14, 3.39], "Cr105": [9.81, 11.05, 5.33]}}]}